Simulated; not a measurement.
{"series": "Conductors on both sides of 2 atomic planes of TiN(001)", "what_changes": "the conductor, and with it the match of the lattices", "about": "These values are gathered from the members' own records, and the series may have further members that aren't given here. A pair of members is compared in the methods that have both. The methods disagree on it if two put it in opposite orders, each by more than any stated margin, and it's otherwise too close to tell if one is within that margin. Signs are counted likewise. A percentage is null where the mean size is within the margin. Agreement between methods doesn't show that they're right.", "quantities": [{"quantity": "the specific resistance at 300 K, in fΩ m²", "methods_and_checks": [{"for": ["Cu(111)", "Al-terminated CuAl2(110)", "Al3Sc(111)", "Ir(111)", "Mo(110)", "MoSi2(110)", "Rh(111)", "Ru(0001)", "W(110)"], "about": "Landauer transmission at zero bias between perfect leads, by plane-wave DFT, with every method on one structure. The value is 1/G − (1/G₁ + 1/G₂)/2, where G₁ and G₂ are the ballistic conductances of the two leads alone. This method missed its lab check. On sharp joins of 27 pairs of elemental metals, the main method differed from the resistances measured in cold, mostly sputtered multilayers by a factor of 1.8 on average, with 16 too high, and several off by over threefold. A magnet counted by a quarter of the sum of its two spins' resistances. Without the 4 pairs that mix most in those samples the mean factor was 1.6. Where two pairs' measurements differ by over 75%, it ordered them rightly 83% of the time. Through a layer of h-BN it was many orders of magnitude under the one measurement, whose transferred sheet may not have been in clean contact. We found no usable measurement for a conducting liner, a residue or a compound's join."}, {"for": ["Co(0001)"], "about": "Landauer transmission at zero bias between perfect leads, by plane-wave DFT, with every method on one structure. The value is 1/G − (1/G₁ + 1/G₂)/2, where G₁ and G₂ are the ballistic conductances of the two leads alone. In a magnet each spin's resistance is found alone, and the two are combined in parallel. This method missed its lab check. On sharp joins of 27 pairs of elemental metals, the main method differed from the resistances measured in cold, mostly sputtered multilayers by a factor of 1.8 on average, with 16 too high, and several off by over threefold. A magnet counted by a quarter of the sum of its two spins' resistances. Without the 4 pairs that mix most in those samples the mean factor was 1.6. Where two pairs' measurements differ by over 75%, it ordered them rightly 83% of the time. Through a layer of h-BN it was many orders of magnitude under the one measurement, whose transferred sheet may not have been in clean contact. We found no usable measurement for a conducting liner, a residue or a compound's join."}], "members": [{"member": "Cu(111)", "note": "5:3:5 cells of Cu:TiN:Cu, with their closest rows of metal atoms 14° apart and strains of up to 2.3%.", "r²SCAN": 1.26, "PBEsol": 1.24, "LAK": 1.28}, {"member": "Al-terminated CuAl2(110)", "note": "5:12:5 cells of CuAl2:TiN:CuAl2, with their closest rows of metal atoms 16° apart and strains of up to 2.8%. The given form has 3 atoms added to each lead's perfect face. That takes diffusion, so a real interface needn't reach it. The lower CuAl2 is Al-terminated as cut and when bare, but here its first layer is 5 Al + 2 Cu. The upper CuAl2 is Al-terminated as cut and when bare, but here its first layer is 5 Al + 2 Cu. In r²SCAN, PBEsol and LAK: a crystal's potential in the slab strays from its bulk's by over 0.15 eV somewhere, so the slab may be too short.", "r²SCAN": 2.8, "PBEsol": 2.62, "LAK": 2.85}, {"member": "Al3Sc(111)", "note": "3:10:3 cells of Al3Sc:TiN:Al3Sc, with their closest rows of metal atoms 0° apart and strains of up to 2.3%. Other forms, in r²SCAN: 3.55 (0.01 J/m² higher).", "r²SCAN": 3.47, "PBEsol": 3.41, "LAK": 3.62}, {"member": "Co(0001)"}, {"member": "Ir(111)", "note": "16:11:16 cells of Ir:TiN:Ir, with their closest rows of metal atoms 4° apart and strains of up to 2.4%.", "r²SCAN": 2.4, "PBEsol": 2.12, "LAK": 2.63}, {"member": "Mo(110)", "note": "7:5:7 cells of Mo:TiN:Mo, with their closest rows of metal atoms 9° apart and strains of up to 2.6%. Other forms, in r²SCAN: 1.79 (0.04 J/m² higher).", "r²SCAN": 1.5, "PBEsol": 1.44, "LAK": 1.6}, {"member": "MoSi2(110)", "note": "6:12:6 cells of MoSi2:TiN:MoSi2, with their closest rows of metal or Si atoms 3° apart and strains of up to 2.5%. In r²SCAN, PBEsol and LAK: a crystal has few channels. ", "r²SCAN": 8.66, "PBEsol": 7.67, "LAK": 9.18}, {"member": "Rh(111)", "note": "16:11:16 cells of Rh:TiN:Rh, with their closest rows of metal atoms 4° apart and strains of up to 1.6%.", "r²SCAN": 1.78, "PBEsol": 1.63, "LAK": 1.95}, {"member": "Ru(0001)", "note": "16:11:16 cells of Ru:TiN:Ru, with their closest rows of metal atoms 4° apart and strains of up to 2.1%.", "r²SCAN": 1.7, "PBEsol": 1.57, "LAK": 1.84}, {"member": "W(110)", "note": "15:12:15 cells of W:TiN:W, with their closest rows of metal atoms 8° apart and strains of up to 2.2%.", "r²SCAN": 2.21, "PBEsol": 2.03, "LAK": 2.45, "PBEsol+SOC": 2.37}]}, {"quantity": "the work of adhesion (the least, where several interfaces were parted), in J/m²", "methods_and_checks": ["Plane-wave DFT, at 0 K, with the other methods as single points. Works of adhesion missed our lab check, on 12 similar pairs, nearly all with Cu. Clean cells at 0 K differed from the measurements, most of which were made hot, by 99% of their size on average (10 too high)."], "members": [{"member": "Cu(111)", "note": "5:3:5 cells of Cu:TiN:Cu, with their closest rows of metal atoms 14° apart and strains of up to 2.3%.", "r²SCAN": 1.48, "PBEsol": 1.62, "RPBE": 0.89}, {"member": "Al-terminated CuAl2(110)", "note": "5:12:5 cells of CuAl2:TiN:CuAl2, with their closest rows of metal atoms 16° apart and strains of up to 2.8%. The given form has 3 atoms added to each lead's perfect face. That takes diffusion, so a real interface needn't reach it. The lower CuAl2 is Al-terminated as cut and when bare, but here its first layer is 5 Al + 2 Cu. The upper CuAl2 is Al-terminated as cut and when bare, but here its first layer is 5 Al + 2 Cu.", "r²SCAN": 1.25, "PBEsol": 1.38, "RPBE": 0.8}, {"member": "Al3Sc(111)", "note": "3:10:3 cells of Al3Sc:TiN:Al3Sc, with their closest rows of metal atoms 0° apart and strains of up to 2.3%.", "r²SCAN": 1.25, "PBEsol": 1.45, "RPBE": 0.88}, {"member": "Co(0001)"}, {"member": "Ir(111)", "note": "16:11:16 cells of Ir:TiN:Ir, with their closest rows of metal atoms 4° apart and strains of up to 2.4%.", "r²SCAN": 1.82, "PBEsol": 2.03, "RPBE": 1.17}, {"member": "Mo(110)", "note": "7:5:7 cells of Mo:TiN:Mo, with their closest rows of metal atoms 9° apart and strains of up to 2.6%.", "r²SCAN": 2.69, "PBEsol": 2.96, "RPBE": 2.11}, {"member": "MoSi2(110)", "note": "6:12:6 cells of MoSi2:TiN:MoSi2, with their closest rows of metal or Si atoms 3° apart and strains of up to 2.5%.", "r²SCAN": 1.27, "PBEsol": 1.55, "RPBE": 0.87}, {"member": "Rh(111)", "note": "16:11:16 cells of Rh:TiN:Rh, with their closest rows of metal atoms 4° apart and strains of up to 1.6%.", "r²SCAN": 2.02, "PBEsol": 2.29, "RPBE": 1.36}, {"member": "Ru(0001)", "note": "16:11:16 cells of Ru:TiN:Ru, with their closest rows of metal atoms 4° apart and strains of up to 2.1%.", "r²SCAN": 2.02, "PBEsol": 2.34, "RPBE": 1.37}, {"member": "W(110)", "note": "15:12:15 cells of W:TiN:W, with their closest rows of metal atoms 8° apart and strains of up to 2.2%.", "r²SCAN": 2.16, "PBEsol": 2.42, "RPBE": 1.63}]}]}